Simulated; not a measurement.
{"formula": "Ca3Al2N4", "space_group": "C2/c", "property": "effective masses", "method": {"name": "r²SCAN without spin–orbit coupling or phonons, as the bare bands' conductivity masses, averaged over each edge's carriers at 300 K", "program": "The DFT code and BoltzTraP2 26.3.1", "known_error": "In our tests against HSE06 with spin–orbit coupling, r²SCAN's mean masses were 8% off for the electrons of 12 semiconductors and 13% off for the holes of nine, which were mostly too light."}, "notes": ["A carrier's mass is the harmonic mean over directions.", "The distance to the next band is the least at one k-point, among the states within 0.1 eV of the edge.", "The remaining notes are on the crystal's structure and ground state.", "The gap in r²SCAN is typically 20 to 30% too narrow, by our tests."], "values": {"electron_mass_mₑ": 1.2, "electron_masses_by_direction_mₑ": {"along c": 0.74, "along a": 1.6, "along b": 2.3}, "electron_density_of_states_mass_mₑ": 1.5, "effective_density_of_conduction_states_at_300_K_per_cm3": 4.4e+19, "conduction_bottom_at": "Γ", "distance_to_the_next_conduction_band_eV": 0.29, "hole_mass_mₑ": 1.1, "hole_masses_by_direction_mₑ": {"at 9° from the normal to the ab plane": 0.46, "along b": 2.4, "at 9° from a": 7.4}, "hole_density_of_states_mass_mₑ": 1.8, "effective_density_of_valence_states_at_300_K_per_cm3": 6.2e+19, "valence_top_at": "Γ", "distance_to_the_next_valence_band_eV": 0.17}, "structure": {"cell": {"a": 10.553, "b": 8.231, "c": 5.494, "beta": 92.14}, "sites": [["Ca", "4e", 0, 0.1012, 0.25], ["Ca", "8f", 0.1156, 0.3619, 0.5458], ["Al", "8f", 0.2048, 0.1187, 0.912], ["N", "8f", 0.1221, 0.319, 0.0194], ["N", "8f", 0.1632, 0.0734, 0.5816]], "relaxed_in": "r²SCAN", "starting_structure": "a measured one from the Crystallography Open Database"}, "ground_state": {"method": "r²SCAN", "program": "dft", "energy_above_hull_meV_per_atom": 0, "magnetic_order": "none"}, "run_times": {"this_property": ["r²SCAN single point with band energies, 6 runs (18 atoms, 48 k-points): from 5 s (bands at 67 k-points) to 15 s (bands at 320 k-points) on 16 vCPUs (AMD EPYC), summing to 59 s.", "BoltzTraP2, band interpolation and Boltzmann transport (18 atoms, 6 bands, 700 irreducible k-points): 26 s on 4 vCPUs (Intel Xeon).", "Together these used 17 vCPU-minutes."]}}